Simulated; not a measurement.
{"formula": "Nb3WFe8", "space_group": "P3m1", "property": "plasma frequency and Fermi velocity", "method": {"name": "r²SCAN", "program": "The DFT code and BoltzTraP2 26.3.1", "known_error": "In our tests on 28 metals, its plasma frequencies missed the measured ones by 13% in the median and were mostly too high, most of all in the magnets Fe and FeSn, at 1.7 and 2.6 times the measured."}, "notes": ["BoltzTraP2 interpolated the bands from 1117 irreducible k-points. The sums over the Fermi surface are at 300 K, without spin–orbit coupling. The plasma frequency is Drude's, unscreened. All electrons are taken to have one mean free path λ, which isn't calculated. Correlations that make electrons heavier are left out.", "These are the figures of the magnetic order that is given, and can change much with that order.", "The remaining notes are on the crystal's structure and ground state.", "r²SCAN puts the magnetic metals Cr, Fe and Co too low in energy beside many of their compounds, so one that has been made can seem unstable, most of all where that element is among its competing phases.", "r²SCAN can give a metal moments that are too large, or that the real one lacks, and can choose the wrong order."], "structure": {"cell": {"a": 4.865, "c": 7.917}, "sites": [["Nb", "1a", 0, 0, 0], ["Nb", "1a", 0, 0, 0.3888], ["Nb", "1b", "1/3", "2/3", 0.5142], ["W", "1b", "1/3", "2/3", 0.8894], ["Fe", "1c", "2/3", "1/3", 0.4465], ["Fe", "1c", "2/3", "1/3", 0.947], ["Fe", "3d", 0.4973, 0.5027, 0.1967], ["Fe", "3d", 0.8355, 0.1645, 0.6979]], "relaxed_in": "r²SCAN", "starting_structure": "a calculated one from the Alexandria database"}, "values": {"plasma_frequency_eV": 2.51, "rms_fermi_velocity_1e5_m_per_s": 2.04, "resistivity_times_mean_free_path_1e-16_ohm_m2": 17.6, "lowest_plasma_frequency_eV": 2.17, "highest_plasma_frequency_eV": 2.67, "resistivity_times_mean_free_path_along_best_axis_1e-16_ohm_m2": 15.7, "resistivity_times_mean_free_path_along_worst_axis_1e-16_ohm_m2": 23.4, "spin_polarisation_of_current_percent": -8}, "ground_state": {"method": "r²SCAN", "program": "dft", "energy_above_hull_meV_per_atom": 44, "magnetic_order": "ferromagnetic"}, "notes_on_the_results": {"notes": ["The plasma frequency is 2.67 eV in the ab plane and 2.17 along c, with a root mean square of 2.51.", "The resistivity times λ is 15.7 × 10⁻¹⁶ Ω m² in the ab plane and 23.4 along c, with a harmonic mean of 17.6.", "The mean plasma frequency is 1.70 eV for the majority spin and 1.85 eV for the minority spin, which add in squares. In these sums the two spins have 0.54 and 0.24 states per eV and atom, with root-mean-square velocities of 1.66 and 2.70 × 10⁵ m/s. With one relaxation time, the current's spin polarisation is 8%, in favour of the minority spin."]}, "run_times": {"this_property": ["r²SCAN single point with band energies, 10 runs (12 atoms, 800 k-points, spin-polarised): from 38 s (bands at 54 k-points) to 71 s (bands at 320 k-points) on 16 vCPUs, summing to 9.4 min.", "BoltzTraP2, band interpolation and Boltzmann transport, 4 runs (12 atoms): from 7 s (19 bands, 54 irreducible k-points) to 12 s (18 bands, 1,117 irreducible k-points) on 4 vCPUs (AMD EPYC), summing to 34 s.", "Together these used 2.6 vCPU-hours."]}}